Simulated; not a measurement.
{"formula": "Sr3SiP4", "space_group": "Pnma", "property": "lattice thermal conductivity", "of": {"temperature_K": 600}, "method": {"name": "the phonons' Boltzmann equation with three-phonon, four-phonon and isotope scattering, and wave-like tunnelling between branches, on forces from r²SCAN", "program": "The DFT code, phono3py 4.13 and FourPhonon 1.3, with our own scripts for the force constants", "known_error": "In our test of r²SCAN near 300 K on 7 crystals with such strongly damped phonons, it was typically a factor of 1.4 from the measured value, and mostly too low."}, "notes": ["The crystal is taken as perfectly ordered, and any mixing of its elements on one kind of site, as in a solid solution, would usually lower the conductivity, and greatly if their masses differ widely.", "The conductivity is a mean over directions, for the perfect lattice as it is at 0 K, whether or not that survives to this temperature.", "The force constants were fitted to the forces in 46 randomly displaced supercells, with Born charges found by perturbation theory with r²SCAN.", "The strongest bonds set the cubic forces' share, which says little of a loosely held atom.", "The carriers' medians are weighted by the heat that each mode carries, and that of the free path needn't be the product of the other two. These medians follow whichever modes still carry the heat, so more scattering can raise them.", "Branches are counted from the lowest at each wavevector.", "The phonons' mesh has 175 wavevectors, and a listed mode's share of the heat is that of all its equivalent wavevectors together. The modes nearest Γ also stand for the longer waves that the mesh misses, so their shares, and those of the lowest frequencies, depend on the mesh.", "Tunnelling between branches is in the conductivity, and is left out of the shares of the heat and of the medians.", "An element's sites are numbered in the order in which the structure lists them.", "Wavevectors q are in the reciprocal axes of the conventional cell.", "The remaining notes are on the crystal's structure and ground state.", "The gap in r²SCAN is typically 20 to 30% too narrow, by our tests."], "caution": "Some of these results are doubtful; see the notes after them.", "structure": {"cell": {"a": 8.101, "b": 10.204, "c": 9.522}, "sites": [["Sr", "4c", 0.1668, 0.25, 0.0823], ["Sr", "8d", 0.0408, 0.5482, 0.3106], ["Si", "4c", 0.2705, 0.25, 0.5473], ["P", "4c", 0.0496, 0.25, 0.4073], ["P", "4c", 0.2065, 0.25, 0.7695], ["P", "8d", 0.1247, 0.5461, 0.9676]], "relaxed_in": "r²SCAN", "starting_structure": "a calculated one from the Alexandria database"}, "values": {"conductivity_W_per_m_K": 1.0, "conductivity_by_axis_W_per_m_K": {"a": 1.0, "b": 1.2, "c": 0.76}, "isotopically_pure_conductivity_W_per_m_K": 1.0, "conductivity_in_100_nm_grains_W_per_m_K": 0.85, "conductivity_by_axis_within_one_100_nm_grain_W_per_m_K": {"a": 0.84, "b": 1.0, "c": 0.67}, "frequency_below_which_heat_is_carried_in_100_nm_grains_cm-1": {"50%": 46, "90%": 125}, "percent_of_heat_by_the_lowest_three_branches_in_100_nm_grains": 70, "lattice_thermal_diffusivity_mm2_per_s": 0.61, "isochoric_heat_capacity_MJ_per_m3_K": 1.64, "heat_carriers": {"median_free_path_nm": 16, "median_speed_km_per_s": 2.6, "median_lifetime_ps": 4.9, "percent_of_heat_capacity_that_carries_half_the_heat": 0.5}, "frequency_below_which_heat_is_carried_cm-1": {"50%": 42, "90%": 111}, "percent_of_heat_by_frequency_cm-1": {"0 to 25": 14, "25 to 50": 50, "50 to 75": 19, "75 to 100": 5, "100 to 125": 4, "125 to 150": 2, "150 to 175": 1, "175 to 200": 0, "200 to 225": 1, "over 225": 4}, "percent_of_heat_by_branch": {"1": 26, "2": 23, "3": 27, "4": 2, "5": 3, "6": 1, "7 to 96": 20}, "modes_that_carry_the_most_heat": [{"branch": 3, "at": "q = (1/7, 0, 0)", "equivalent_wavevectors": 2, "frequency_cm-1": 29, "speed_km_per_s": 4.8, "lifetime_ps": 18, "percent_of_heat": 5.1}, {"branch": 3, "at": "q = (0, 1/5, 0)", "equivalent_wavevectors": 2, "frequency_cm-1": 35, "speed_km_per_s": 5.3, "lifetime_ps": 12, "percent_of_heat": 5.0}, {"branch": 3, "at": "q = (1/7, 1/5, 0)", "equivalent_wavevectors": 4, "frequency_cm-1": 47, "speed_km_per_s": 4.9, "lifetime_ps": 6.1, "percent_of_heat": 3.5}, {"branch": 3, "at": "q = (1/7, 1/5, 1/5)", "equivalent_wavevectors": 8, "frequency_cm-1": 53, "speed_km_per_s": 4.0, "lifetime_ps": 4.1, "percent_of_heat": 2.9}, {"branch": 2, "at": "q = (1/7, 1/5, 0)", "equivalent_wavevectors": 4, "frequency_cm-1": 25, "speed_km_per_s": 2.8, "lifetime_ps": 13, "percent_of_heat": 2.5}, {"branch": 1, "at": "q = (1/7, 1/5, 1/5)", "equivalent_wavevectors": 8, "frequency_cm-1": 31, "speed_km_per_s": 2.6, "lifetime_ps": 7.9, "percent_of_heat": 2.3}, {"branch": 3, "at": "q = (0, 1/5, 1/5)", "equivalent_wavevectors": 4, "frequency_cm-1": 47, "speed_km_per_s": 4.4, "lifetime_ps": 4.5, "percent_of_heat": 2.2}, {"branch": 2, "at": "q = (0, 1/5, 0)", "equivalent_wavevectors": 2, "frequency_cm-1": 22, "speed_km_per_s": 3.2, "lifetime_ps": 14, "percent_of_heat": 2.2}], "heat_capacity_weighted_anharmonic_linewidth_percent_of_frequency": 4.2, "cubic_forces_at_classical_thermal_displacements_percent_of_harmonic": 28, "four_phonon_percent_of_heat_carrying_phonons_scattering": 10, "tunnelling_percent_of_conductivity": 23}, "ground_state": {"method": "r²SCAN", "program": "dft", "energy_above_hull_meV_per_atom": 60, "magnetic_order": "none"}, "notes_on_the_results": {"notes": ["The conductivity would be 9% higher without four-phonon scattering, and unchanged in the relaxation-time approximation.", "Our own correction for the longest sound waves, which phono3py's mesh samples poorly, gives 14% of the conductivity.", "The grains' walls are taken to scatter every phonon. The conductivity in grains includes 0.23 W/(m K) of tunnelling, which was calculated again with the walls' scattering added to the modes' widths. The values by axis within one grain include tunnelling.", "Tunnelling isn't calculated again for the mean values without four-phonon scattering and with one isotope of each element, but is held at 0.23 W/(m K).", "By the fitted force constants, the lowest optical mode at Γ is 63 cm⁻¹, moving the atoms mostly along a, with 85% of its kinetic energy on Sr (82% on Sr2) and 13% on P (12% on P2); and the lowest mode of the waves that double the cell, at q = (0, 0, 1/2), is 40 cm⁻¹, moving the atoms mostly along a, with 68% of its kinetic energy on Sr (49% on Sr2 and 19% on Sr1) and 27% on P (13% on P3). Under 40 cm⁻¹ the fit can be off by tens of cm⁻¹, and can hide a weak instability. A mode can be low because its atoms are heavy, so these shares needn't show which atom is held most loosely.", "At 600 K its phonons are strongly damped. Heat then also shifts their frequencies, which is left out, and can change the value by a third or more.", "A separate calculation of its harmonic spectrum, by frozen waves, found no imaginary mode at its own wavevectors."]}, "run_times": {"this_property": ["Drawing of randomly displaced supercells: 3 s on 4 vCPUs (AMD EPYC).", "r²SCAN single point, 50 runs: from 19 s (96 atoms, 4 k-points) to 3.2 min (160 atoms, 2×2×2 k-mesh) on 16 vCPUs, summing to 36 min.", "r²SCAN DFPT permittivity and Born charges with their ground state (32 atoms, 24 k-points, 72-point k-mesh for the density and further k-points of its own for the field's response): 4.5 min on 16 vCPUs (Intel Xeon).", "phono3py and FourPhonon, phonon Boltzmann transport with three-phonon scattering and randomly sampled four-phonon processes, after a fit of force constants to given forces (32 atoms, 175 three-phonon q-points): 5.0 min on 16 vCPUs (Intel Xeon).", "Together these used 12 vCPU-hours."]}}